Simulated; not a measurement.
{"formula": "Sm2Tc2O7", "space_group": "Fd-3m", "property": "electronic permittivity and Born charges", "method": {"name": "HSE06 perturbation theory, with the ions held, on the structure from r²SCAN, in its magnetic order and averaged over that order's domains", "program": "our DFT code", "known_error": "In our tests of HSE06 on 15 magnetic insulators, beside four in which it gave no value or didn't finish, the electronic permittivity was typically 6% from the measured one, and no crystal's mean error was much over 10%, except in two compounds of Eu, whose values were 20 and 51% too high, but no tested crystal had 4f in the core or had a moment on a 4d or 5d metal."}, "notes": ["The indices and the reflectance, at normal incidence, hold well below the gap and above the vibrations, and the polarisability is by Clausius and Mossotti's relation.", "Tensors have x along a and y in the plane of a and b, and a Born tensor is that of the atom at its site's listed position, with a row for each direction of the field. An element's sites are numbered in the structure's order.", "The structure's stability wasn't tested in HSE06.", "The remaining notes are on the crystal's structure and ground state.", "Sm is calculated as trivalent, with its 4f electrons held in the core, so their moment and levels are left out. Its PAW file is pslibrary's, regenerated with an added f projector that was set by agreement with VASP.", "Sm's empty 4f level may really lie below the conduction band, and narrow the gap.", "r²SCAN can choose the wrong magnetic order, or give one to a crystal that really has none."], "caution": "Some of these results are doubtful; see the notes after them.", "values": {"electronic_permittivity": 5.31, "refractive_index": 2.31, "principal_refractive_indices": [2.305, 2.305, 2.305], "birefringence": 0.0, "reflectance_below_the_gap": 0.156, "electronic_polarisability_Å3_per_formula_unit": 19.6, "electronic_permittivity_tensor": [[5.31, 0, 0], [0, 5.31, 0], [0, 0, 5.31]], "born_charges_e": [{"site": "Sm", "mean": 4.04, "tensor": [[4.04, 0.07, 0.07], [0.07, 4.04, 0.07], [0.07, 0.07, 4.04]]}, {"site": "Tc", "mean": 5.3, "tensor": [[5.3, -0.32, -0.32], [-0.32, 5.3, -0.32], [-0.32, -0.32, 5.3]]}, {"site": "O1", "mean": -2.75}, {"site": "O2", "mean": -2.65, "tensor": [[-2.1, 0, 0], [0, -2.93, -1.35], [0, -1.35, -2.93]]}]}, "structure": {"origin_choice": 2, "cell": {"a": 10.357}, "sites": [["Sm", "16c", 0, 0, 0], ["Tc", "16d", 0.5, 0.5, 0.5], ["O", "8a", 0.125, 0.125, 0.125], ["O", "48f", 0.4174, 0.125, 0.125]], "relaxed_in": "r²SCAN", "starting_structure": "a calculated one from the Materials Project"}, "ground_state": {"method": "r²SCAN", "program": "our DFT code", "energy_above_hull_meV_per_atom": 0, "magnetic_order_without_4f_moments": "antiferromagnetic"}, "notes_on_the_results": {"notes": ["The field's k-mesh was a little too coarse. So HSE06's response is corrected by half of the change that PBEsol+U shows from that mesh to a converged one, since HSE06's electronic permittivity changed by about that share in our tests. Uncorrected, the mean electronic permittivity is 5.24.", "Where the gap without exact exchange is narrow or closed, as it is here, HSE06's electronic permittivity can be far off.", "The remaining notes are on the crystal's structure and ground state.", "In its magnetic order, a distortion shifts atoms by up to 0.02 Å, which is averaged out in the structure that is given.", "Without a U, the gap in r²SCAN of a compound with moments on an open d shell can be several times too narrow."]}, "run_times": {"this_property": ["Our DFT code, HSE06 single point (44 atoms, 8 k-points, spin-polarised): 5.3 min on 16 vCPUs (AMD EPYC).", "Our DFT code, HSE06 DFPT permittivity and Born charges with their ground state (44 atoms, 8 k-points, spin-polarised): 54 min on 32 vCPUs (Intel Xeon).", "Our DFT code, PBEsol+U single point (44 atoms, 36 k-points, spin-polarised): 75 s on 4 vCPUs (AMD EPYC).", "Our DFT code, PBEsol+U single point (44 atoms, 72 k-points, spin-polarised): 36 s on 16 vCPUs (AMD EPYC).", "Our DFT code, PBEsol+U single point with band energies, 2 runs (44 atoms, 72 k-points, spin-polarised): 51 s (bands at 6 k-points) and 78 s (bands at 29 k-points) on 16 vCPUs (AMD EPYC).", "Our DFT code, PBEsol+U DFPT permittivity and Born charges with their ground state (44 atoms, 8 k-points, spin-polarised): 2.4 min on 16 vCPUs (AMD EPYC).", "Our DFT code, PBEsol+U DFPT permittivity and Born charges with their ground state (44 atoms, 36 k-points, 144-point k-mesh for the field's response in a reduced basis, spin-polarised): 16 min on 32 vCPUs (Intel Xeon).", "Together these used 40 vCPU-hours."]}}